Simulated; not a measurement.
{"formula": "MgIn4S7", "space_group": "P-3m1", "property": "lattice thermal conductivity", "of": {"temperature_K": 300}, "method": {"name": "harmonic phonons by finite displacements in r²SCAN+rVV10", "program": "Our DFT code for the forces and phonopy 4.13 for the interpolation, with our own scripts for the force constants and sums", "known_error": "In our tests of r²SCAN, 11 of 136 crystals with a measured structure had an imaginary mode, and in 7 crystals whose lowest mode was at 20i to 73i cm⁻¹, VASP's lay within 9 cm⁻¹ of it."}, "notes": ["The remaining notes are on the crystal's structure and ground state.", "The gap in r²SCAN+rVV10 is typically 20 to 30% too narrow, by our tests."], "caution": "Some of these results are doubtful; see the notes after them.", "values": {"conductivity_W_per_m_K": null}, "structure": {"cell": {"a": 3.783, "c": 20.984}, "sites": [["Mg", "1a", 0, 0, 0], ["In", "2d", "1/3", "2/3", 0.1555], ["In", "2d", "1/3", "2/3", 0.4152], ["S", "1b", 0, 0, 0.5], ["S", "2c", 0, 0, 0.214], ["S", "2d", "1/3", "2/3", 0.6435], ["S", "2d", "1/3", "2/3", 0.9305]], "relaxed_in": "r²SCAN+rVV10", "starting_structure": "a calculated one from the Alexandria database"}, "ground_state": {"method": "r²SCAN+rVV10", "program": "our DFT code", "energy_above_hull_meV_per_atom": 48, "magnetic_order": "none"}, "notes_on_the_results": {"notes": ["No conductivity was calculated, since the Boltzmann equation needs every phonon to be real.", "There are imaginary modes at 4 of the 4 wavevectors that were calculated. The lowest calculated mode is 75i cm⁻¹ at Γ. It has 93% of its kinetic energy on S, and moves the atoms mostly perpendicular to c. S moves furthest. So the crystal would distort at 0 K, unless zero-point motion prevents it. Heat can make such a structure stable, which harmonic phonons can't show."]}, "run_times": {"this_property": ["Our DFT code, r²SCAN+rVV10 single point (12 atoms, 128 k-points): 15 s on 4 vCPUs (AMD EPYC).", "Our DFT code, r²SCAN+rVV10 single point, 47 runs: from 8 s (12 atoms, 128 k-points) to 23 s (24 atoms, 64 k-points) on 16 vCPUs (AMD EPYC), summing to 13 min.", "Our DFT code, r²SCAN DFPT permittivity and Born charges with their ground state (12 atoms, 98 k-points, further k-points of its own for the field's response): 32 s on 16 vCPUs (AMD EPYC).", "phonopy, phonon spectrum and thermal properties from given force constants (12 atoms): 4 s on 4 vCPUs (AMD EPYC).", "phonopy, phonon density of states from given force constants (12 atoms): 3 s on 4 vCPUs (AMD EPYC).", "Together these used 3.6 vCPU-hours."]}}